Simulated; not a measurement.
{"formula": "HoAu3", "space_group": "Pmmn", "property": "relaxed structure and ground state", "method": {"name": "revPBE+D3", "program": "our DFT code", "in_general": "The crystal is relaxed with density functional theory in our DFT code, a plane-wave PAW code, using revPBE+D3, with spin. That is revPBE, a GGA functional, with the D3(BJ) correction for dispersion forces. DFT starts from a learned potential's guess (PET-MAD or PET-OMat) where that lies near the starting structure, and from the starting structure too where the guess goes far. A few collinear magnetic orders are tried wherever a moment survives, and the relaxation keeps the starting symmetry unless such an order lowers it. All this is at 0 K, for perfectly ordered crystals, without zero-point energy, spin–orbit coupling or a Hubbard U.", "caveats": ["Holding 4f in the core can leave false steps in formation energy against La and Lu, which keep it in the valence. We haven't measured them in revPBE+D3. A frozen 4f shell overstates the lanthanides' contraction. In our r²SCAN tests against measured cells, insulators' volumes were typically 2% too large with Pr or Nd and 1 to 2% too small with Dy to Tm, against 0.5% too large with Y, La or Lu.", "Our PAW files hold the 4f electrons of Ho in the core, as those of a trivalent ion, so its 4f moments and levels are left out unless a method treats that shell by name."]}, "notes": ["Ho is calculated as trivalent, with its 4f electrons held in the core, so their moment and levels are left out. Its PAW file is pslibrary's, regenerated by Quantum ESPRESSO 7.5's atomic code with an added f projector that was set by agreement with VASP.", "Holding 4f in the core can leave false steps in formation energy against La and Lu, which keep it in the valence. We haven't measured them in revPBE+D3. A frozen 4f shell overstates the lanthanides' contraction. In our r²SCAN tests against measured cells, insulators' volumes were typically 2% too large with Pr or Nd and 1 to 2% too small with Dy to Tm, against 0.5% too large with Y, La or Lu."], "values": {"volume_Å3_per_atom": 18.84, "density_g_per_cm3": 16.65, "formation_energy_eV_per_atom": -0.721, "band_gap_eV": 0.0, "magnetic_order_without_4f_moments": "none"}, "structure": {"origin_choice": 2, "cell": {"a": 4.94, "b": 5.997, "c": 5.088}, "sites": [["Ho", "2a", 0.25, 0.25, 0.1567], ["Au", "2b", 0.25, 0.75, 0.1662], ["Au", "4e", 0.25, -0.0042, 0.662]], "relaxed_in": "revPBE+D3", "starting_structure": "a measured one from the Crystallography Open Database", "before_relaxation": {"space_group": "Pmmn", "origin_choice": 2, "cell": {"a": 4.966, "b": 6.06, "c": 5.086}, "sites": [["Ho", "2a", 0.25, 0.25, 0.155], ["Au", "2b", 0.25, 0.75, 0.155], ["Au", "4e", 0.25, 0, 0.655]]}}, "measured": ["Measured at an unlisted temperature: a = 4.966 Å, b = 6.060 Å and c = 5.086 Å (McMasters et al., Journal of the Less Common Metals, 1971; COD 1510499). The relaxed volume is 1.5% smaller. In the measured cell, the relaxed fractional coordinates put every atom within 0.06 Å of its measured place."], "notes_on_the_results": {"notes": ["Relaxed HoAu₃: space group Pmmn, 8 atoms in the primitive cell, 18.84 Å³ per atom, 16.65 g/cm³", "Neighbours: Ho has 12 Au at 2.94 to 3.02 Å [anticuboctahedron]. Au1 has 8 Au (2 at 2.92, 2 at 2.96 and 4 at 3.03 Å) and 4 Ho (2 at 2.97 and 2 at 3.00 Å) [anticuboctahedron]. Au2 has 8 Au at 2.92 to 3.05 Å and 4 Ho (1 at 2.94, 1 at 2.99 and 2 at 3.02 Å) [anticuboctahedron].", "Formation energy: −0.721 eV per atom, from hcp Ho (space group P6_3/mmc) and fcc Au (space group Fm-3m).", "Magnetism: no moments. No lower state came from starting with parallel spins. Ho's 4f moment is left out, since its 4f electrons are held in the core.", "Band gap (revPBE+D3): none, so it is a metal. The density of states at the Fermi level, averaged over about 0.1 eV, is 0.33 per eV per atom."]}, "run_times": {"this_calculation": ["Our DFT code, revPBE+D3 single point, 5 runs (8 atoms): from 5 s (200 k-points, light settings) to 18 s (200 k-points, spin-polarised, light settings) on 4 vCPUs (AMD EPYC), summing to 56 s.", "Our DFT code, revPBE+D3 relaxation (8 atoms, 240 k-points, 6 steps): 47 s on 4 vCPUs (AMD EPYC).", "Our DFT code, revPBE+D3 relaxation (8 atoms, 588 k-points, 4 steps): 15 s on 16 vCPUs (AMD EPYC).", "Our DFT code, revPBE+D3 single point with band energies (8 atoms, 300 k-points, bands at 270 k-points): 28 s on 4 vCPUs (AMD EPYC).", "s-dftd3, D3 dispersion energies at several volumes (8 atoms): 1 s on 4 vCPUs (Intel Xeon).", "Together these used 13 vCPU-minutes."]}}